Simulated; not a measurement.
{"material": "amorphous Al₀.₉In₀.₁O₁.₂₉N₀.₁₄ on GaN", "family": "amorphous insulators on GaN and silicon carbide", "design": {"channel": "GaN", "host": "Al", "guest": "In", "share": 0.1, "nitrogen": 0.1}, "what": "one periodic stack of amorphous Al₀.₉In₀.₁O₁.₂₉N₀.₁₄ and GaN(0001), with two interfaces", "formula": "Al49Ga120In5H18N128O78", "method": "Quenched from the melt with the learned potential PET-MAD, and partly relaxed in r²SCAN with the channel's inner planes held. The barriers use this stack's line-up, HSE06 edges for the channel, and dielectric-dependent PBE0 edges for the vibrating glass. The channel is two mirrored halves, whose backs are capped with hydrogen and face each other across a gap.", "check_against_measurements": {"summary": "Barriers for holes were compared with 18 photoemission values from three groups, mostly of simple oxides on GaN. A change of insulator within one group's values was 0.63 eV off, against 1.03 eV for predicting no change, but among the metal oxides alone it was hardly better than predicting no change. Barriers for electrons failed the same check (1.6 eV off, no better than no change), and oxynitrides, the interface's own dipole and the other properties are unchecked.", "properties": {"barrier for holes": {"bar": "missed, with an error in a change of 0.63 eV, where 0.5 was allowed and predicting no change gives 1.03", "least_change_taken_as_resolved": "0.65 eV"}}, "failed": {"barrier for electrons": "an error in a change of 1.63 eV, against a bar of 0.50 and 1.60 for predicting no change"}}, "known_limit": "Against 12 measured cases on GaN and SiC, ten of this method's conduction edges were within about 0.8 eV, as often high as low. MgO's was about 3 eV too low, and that of an oxide of Al and Ti 1.5 eV too high. So a change in the barrier for electrons between insulators was no better than predicting none.", "caveats": ["By our own rule, a cell is partly crystallised if its cations' strongest Bragg peak is over half a perfect crystal's. Glassy ones have 0.15 to 0.4 of it, and some lie between.", "The hybrid's gaps of these glasses can miss those of real films by about 2 eV either way. Silica's is 9.9 eV against a measured 8.9 (Afanas'ev and Stesmans, 2000), and MgO's barriers on GaN are 2.3 eV for holes and 0.1 for electrons, against a measured 1.2 and 2.8 (Supardan and colleagues, 2019)."], "against_photoemission": "This very pair wasn't compared. In the check's Al₂O₃ on GaN, the insulator's conduction edge over the channel's valence edge is 0.13 eV above the median of 3 series of measurements (whose values span 0.8 eV), and the barrier for holes is within 0.1 eV of the median of 2 series of measurements (whose values span 0.8 eV). Nitrogen moves the valence edge, and this design may miss by another amount.", "quench_ps": 13.8, "partly_crystallised": false, "strongest_bragg_peak_of_the_cations": 0.228, "barriers_ev": {"electrons": 1.283, "holes": 1.112}, "r2scan_gap_at_one_k_point_ev": 1.432, "largest_force_left_ev_angstrom": 0.07, "structure_from_learned_potential": {"lattice_angstrom": [[9.567, 5.524, 0.0], [-9.567, 5.524, 0.0], [0.0, 0.0, 45.761]], "sites_fractional": [["Ga", 0.0041, 0.4998, 0.6105], ["Ga", 0.1708, 0.8361, 0.6113], ["Ga", 0.0063, 0.0023, 0.6115], ["Ga", 0.1759, 0.3377, 0.6125], ["Ga", 0.3394, 0.6661, 0.6132], ["Ga", 0.3367, 0.169, 0.6144], ["Ga", 0.5078, 0.5116, 0.6168], ["Ga", 0.6728, 0.8419, 0.6141], ["Ga", 0.4982, 0.9991, 0.6124], ["Ga", 0.6691, 0.3302, 0.6147], ["Ga", 0.8386, 0.6646, 0.6111], ["Ga", 0.8425, 0.169, 0.613], ["N", 0.1717, 0.6662, 0.5989], ["N", 0.3367, 0.0026, 0.5977], ["N", 0.1725, 0.1699, 0.5988], ["N", 0.3442, 0.5048, 0.5989], ["N", 0.5028, 0.8342, 0.5993], ["N", 0.5071, 0.3419, 0.6019], ["N", 0.6744, 0.6737, 0.6005], ["N", 0.8386, 0.0029, 0.5986], ["N", 0.6701, 0.1651, 0.6005], ["N", 0.8345, 0.4958, 0.5989], ["N", 0.0023, 0.8318, 0.5977], ["N", 0.0052, 0.3355, 0.598], ["Ga", 0.1679, 0.6669, 0.5561], ["Ga", 0.3339, 0.0009, 0.5559], ["Ga", 0.1678, 0.1672, 0.5564], ["Ga", 0.3353, 0.5008, 0.5566], ["Ga", 0.5003, 0.8334, 0.5565], ["Ga", 0.5008, 0.3351, 0.5578], ["Ga", 0.6668, 0.6675, 0.5571], ["Ga", 0.8337, 0.0001, 0.5563], ["Ga", 0.6672, 0.1665, 0.5569], ["Ga", 0.8329, 0.4989, 0.556], ["Ga", 0.0003, 0.8333, 0.5557], ["Ga", 0.0006, 0.3331, 0.5558], ["N", 0.0, 0.5, 0.5424], ["N", 0.1667, 0.8333, 0.5424], ["N", 0.0, 0.0, 0.5424], ["N", 0.1667, 0.3333, 0.5424], ["N", 0.3333, 0.6667, 0.5424], ["N", 0.3333, 0.1667, 0.5424], ["N", 0.5, 0.5, 0.5424], ["N", 0.6667, 0.8333, 0.5424], ["N", 0.5, 0.0, 0.5424], ["N", 0.6667, 0.3333, 0.5424], ["N", 0.8333, 0.6667, 0.5424], ["N", 0.8333, 0.1667, 0.5424], ["Ga", 0.0, 0.5, 0.4996], ["Ga", 0.1667, 0.8333, 0.4996], ["Ga", 0.0, 0.0, 0.4996], ["Ga", 0.1667, 0.3333, 0.4996], ["Ga", 0.3333, 0.6667, 0.4996], ["Ga", 0.3333, 0.1667, 0.4996], ["Ga", 0.5, 0.5, 0.4996], ["Ga", 0.6667, 0.8333, 0.4996], ["Ga", 0.5, 0.0, 0.4996], ["Ga", 0.6667, 0.3333, 0.4996], ["Ga", 0.8333, 0.6667, 0.4996], ["Ga", 0.8333, 0.1667, 0.4996], ["N", 0.1667, 0.6667, 0.4856], ["N", 0.3333, 1.0, 0.4856], ["N", 0.1667, 0.1667, 0.4856], ["N", 0.3333, 0.5, 0.4856], ["N", 0.5, 0.8333, 0.4856], ["N", 0.5, 0.3333, 0.4856], ["N", 0.6667, 0.6667, 0.4856], ["N", 0.8333, 1.0, 0.4856], ["N", 0.6667, 0.1667, 0.4856], ["N", 0.8333, 0.5, 0.4856], ["N", 0.0, 0.8333, 0.4856], ["N", 1.0, 0.3333, 0.4856], ["Ga", 0.1667, 0.6667, 0.4429], ["Ga", 0.3333, 1.0, 0.4429], ["Ga", 0.1667, 0.1667, 0.4429], ["Ga", 0.3333, 0.5, 0.4429], ["Ga", 0.5, 0.8333, 0.4429], ["Ga", 0.5, 0.3333, 0.4429], ["Ga", 0.6667, 0.6667, 0.4429], ["Ga", 0.8333, 1.0, 0.4429], ["Ga", 0.6667, 0.1667, 0.4429], ["Ga", 0.8333, 0.5, 0.4429], ["Ga", 0.0, 0.8333, 0.4429], ["Ga", 1.0, 0.3333, 0.4429], ["N", 0.0, 0.5, 0.4289], ["N", 0.1667, 0.8333, 0.4289], ["N", 0.0, 0.0, 0.4289], ["N", 0.1667, 0.3333, 0.4289], ["N", 0.3333, 0.6667, 0.4289], ["N", 0.3333, 0.1667, 0.4289], ["N", 0.5, 0.5, 0.4289], ["N", 0.6667, 0.8333, 0.4289], ["N", 0.5, 0.0, 0.4289], ["N", 0.6667, 0.3333, 0.4289], ["N", 0.8333, 0.6667, 0.4289], ["N", 0.8333, 0.1667, 0.4289], ["Ga", 0.0, 0.5, 0.3861], ["Ga", 0.1667, 0.8333, 0.3861], ["Ga", 0.0, 0.0, 0.3861], ["Ga", 0.1667, 0.3333, 0.3861], ["Ga", 0.3333, 0.6667, 0.3861], ["Ga", 0.3333, 0.1667, 0.3861], ["Ga", 0.5, 0.5, 0.3861], ["Ga", 0.6667, 0.8333, 0.3861], ["Ga", 0.5, 0.0, 0.3861], ["Ga", 0.6667, 0.3333, 0.3861], ["Ga", 0.8333, 0.6667, 0.3861], ["Ga", 0.8333, 0.1667, 0.3861], ["N", 0.1667, 0.6667, 0.3721], ["N", 0.3333, 1.0, 0.3721], ["N", 0.1667, 0.1667, 0.3721], ["N", 0.3333, 0.5, 0.3721], ["N", 0.5, 0.8333, 0.3721], ["N", 0.5, 0.3333, 0.3721], ["N", 0.6667, 0.6667, 0.3721], ["N", 0.8333, 1.0, 0.3721], ["N", 0.6667, 0.1667, 0.3721], ["N", 0.8333, 0.5, 0.3721], ["N", 0.0, 0.8333, 0.3721], ["N", 1.0, 0.3333, 0.3721], ["H", 0.3333, 1.0, 0.3498], ["H", 0.1667, 0.1667, 0.3498], ["H", 0.3333, 0.5, 0.3498], ["H", 0.5, 0.8333, 0.3498], ["H", 0.6667, 0.6667, 0.3498], ["H", 0.6667, 0.1667, 0.3498], ["H", 0.8333, 0.5, 0.3498], ["H", 0.0, 0.8333, 0.3498], ["H", 1.0, 0.3333, 0.3498], ["Ga", 0.9938, 0.5006, 0.9994], ["Ga", 0.1667, 0.8325, 0.0009], ["Ga", 0.0055, 0.0041, 0.9996], ["Ga", 0.1643, 0.3309, 0.9996], ["Ga", 0.3281, 0.6597, 0.9994], ["Ga", 0.336, 0.1672, 0.0015], ["Ga", 0.5007, 0.5068, 0.999], ["Ga", 0.666, 0.8408, 0.0019], ["Ga", 0.5021, 0.9998, 0.001], ["Ga", 0.6638, 0.3311, 0.9984], ["Ga", 0.8315, 0.672, 0.0017], ["Ga", 0.8321, 0.1697, 0.0011], ["N", 0.1635, 0.6634, 0.0138], ["N", 0.3341, 0.9998, 0.0145], ["N", 0.1688, 0.1686, 0.0142], ["N", 0.3299, 0.4962, 0.0138], ["N", 0.4934, 0.8282, 0.0142], ["N", 0.4997, 0.3376, 0.0134], ["N", 0.6655, 0.672, 0.0147], ["N", 0.8385, 0.0041, 0.0138], ["N", 0.6656, 0.1667, 0.0151], ["N", 0.8307, 0.5028, 0.0136], ["N", 0.0018, 0.8366, 0.0146], ["N", 0.0007, 0.3373, 0.0129], ["Ga", 0.1663, 0.666, 0.0566], ["Ga", 0.3337, 1.0, 0.0571], ["Ga", 0.167, 0.167, 0.0569], ["Ga", 0.3332, 0.4995, 0.0565], ["Ga", 0.4986, 0.8322, 0.0569], ["Ga", 0.5007, 0.3345, 0.0563], ["Ga", 0.6661, 0.6668, 0.0571], ["Ga", 0.8346, 0.0006, 0.0568], ["Ga", 0.6664, 0.1671, 0.0571], ["Ga", 0.8329, 0.5, 0.0565], ["Ga", 0.0005, 0.8341, 0.057], ["Ga", 0.0006, 0.3343, 0.0564], ["N", 0.0, 0.5, 0.0707], ["N", 0.1667, 0.8333, 0.0707], ["N", 0.0, 0.0, 0.0707], ["N", 0.1667, 0.3333, 0.0707], ["N", 0.3333, 0.6667, 0.0707], ["N", 0.3333, 0.1667, 0.0707], ["N", 0.5, 0.5, 0.0707], ["N", 0.6667, 0.8333, 0.0707], ["N", 0.5, 0.0, 0.0707], ["N", 0.6667, 0.3333, 0.0707], ["N", 0.8333, 0.6667, 0.0707], ["N", 0.8333, 0.1667, 0.0707], ["Ga", 0.0, 0.5, 0.1135], ["Ga", 0.1667, 0.8333, 0.1135], ["Ga", 0.0, 0.0, 0.1135], ["Ga", 0.1667, 0.3333, 0.1135], ["Ga", 0.3333, 0.6667, 0.1135], ["Ga", 0.3333, 0.1667, 0.1135], ["Ga", 0.5, 0.5, 0.1135], ["Ga", 0.6667, 0.8333, 0.1135], ["Ga", 0.5, 0.0, 0.1135], ["Ga", 0.6667, 0.3333, 0.1135], ["Ga", 0.8333, 0.6667, 0.1135], ["Ga", 0.8333, 0.1667, 0.1135], ["N", 0.1667, 0.6667, 0.1275], ["N", 0.3333, 1.0, 0.1275], ["N", 0.1667, 0.1667, 0.1275], ["N", 0.3333, 0.5, 0.1275], ["N", 0.5, 0.8333, 0.1275], ["N", 0.5, 0.3333, 0.1275], ["N", 0.6667, 0.6667, 0.1275], ["N", 0.8333, 1.0, 0.1275], ["N", 0.6667, 0.1667, 0.1275], ["N", 0.8333, 0.5, 0.1275], ["N", 0.0, 0.8333, 0.1275], ["N", 1.0, 0.3333, 0.1275], ["Ga", 0.1667, 0.6667, 0.1703], ["Ga", 0.3333, 1.0, 0.1703], ["Ga", 0.1667, 0.1667, 0.1703], ["Ga", 0.3333, 0.5, 0.1703], ["Ga", 0.5, 0.8333, 0.1703], ["Ga", 0.5, 0.3333, 0.1703], ["Ga", 0.6667, 0.6667, 0.1703], ["Ga", 0.8333, 1.0, 0.1703], ["Ga", 0.6667, 0.1667, 0.1703], ["Ga", 0.8333, 0.5, 0.1703], ["Ga", 0.0, 0.8333, 0.1703], ["Ga", 1.0, 0.3333, 0.1703], ["N", 0.0, 0.5, 0.1843], ["N", 0.1667, 0.8333, 0.1843], ["N", 0.0, 0.0, 0.1843], ["N", 0.1667, 0.3333, 0.1843], ["N", 0.3333, 0.6667, 0.1843], ["N", 0.3333, 0.1667, 0.1843], ["N", 0.5, 0.5, 0.1843], ["N", 0.6667, 0.8333, 0.1843], ["N", 0.5, 0.0, 0.1843], ["N", 0.6667, 0.3333, 0.1843], ["N", 0.8333, 0.6667, 0.1843], ["N", 0.8333, 0.1667, 0.1843], ["Ga", 0.0, 0.5, 0.227], ["Ga", 0.1667, 0.8333, 0.227], ["Ga", 0.0, 0.0, 0.227], ["Ga", 0.1667, 0.3333, 0.227], ["Ga", 0.3333, 0.6667, 0.227], ["Ga", 0.3333, 0.1667, 0.227], ["Ga", 0.5, 0.5, 0.227], ["Ga", 0.6667, 0.8333, 0.227], ["Ga", 0.5, 0.0, 0.227], ["Ga", 0.6667, 0.3333, 0.227], ["Ga", 0.8333, 0.6667, 0.227], ["Ga", 0.8333, 0.1667, 0.227], ["N", 0.1667, 0.6667, 0.241], ["N", 0.3333, 1.0, 0.241], ["N", 0.1667, 0.1667, 0.241], ["N", 0.3333, 0.5, 0.241], ["N", 0.5, 0.8333, 0.241], ["N", 0.5, 0.3333, 0.241], ["N", 0.6667, 0.6667, 0.241], ["N", 0.8333, 1.0, 0.241], ["N", 0.6667, 0.1667, 0.241], ["N", 0.8333, 0.5, 0.241], ["N", 0.0, 0.8333, 0.241], ["N", 1.0, 0.3333, 0.241], ["H", 0.3333, 1.0, 0.2633], ["H", 0.1667, 0.1667, 0.2633], ["H", 0.3333, 0.5, 0.2633], ["H", 0.5, 0.8333, 0.2633], ["H", 0.6667, 0.6667, 0.2633], ["H", 0.6667, 0.1667, 0.2633], ["H", 0.8333, 0.5, 0.2633], ["H", 0.0, 0.8333, 0.2633], ["H", 1.0, 0.3333, 0.2633], ["O", 0.3818, 0.3489, 0.8608], ["Al", 0.0347, 0.346, 0.6666], ["O", 0.1406, 0.1309, 0.9018], ["In", 0.8694, 0.0196, 0.681], ["O", 0.0474, 0.8197, 0.702], ["O", 0.6941, 0.0768, 0.6929], ["Al", 0.3163, 0.4495, 0.8327], ["Al", 0.2214, 0.3329, 0.7175], ["O", 0.6306, 0.4047, 0.8242], ["O", 0.2748, 0.6068, 0.9594], ["O", 0.7555, 0.5152, 0.9149], ["O", 0.321, 0.99, 0.7064], ["N", 0.162, 0.8257, 0.6525], ["O", 0.5785, 0.2384, 0.7139], ["O", 0.8555, 0.0399, 0.9186], ["In", 0.5476, 0.3932, 0.9377], ["Al", 0.6341, 0.4114, 0.7318], ["O", 0.9779, 0.8179, 0.9091], ["O", 0.7474, 0.7384, 0.8136], ["Al", 0.7988, 0.6605, 0.8925], ["N", 0.8899, 0.5637, 0.8086], ["Al", 0.3231, 0.7131, 0.8281], ["Al", 0.7457, 0.3856, 0.7984], ["O", 0.4758, 0.8072, 0.7022], ["Al", 0.2643, 0.6069, 0.8845], ["O", 0.1471, 0.6614, 0.7026], ["O", 0.5054, 0.8283, 0.8153], ["O", 0.3481, 0.3419, 0.9211], ["O", 0.8219, 0.1702, 0.9613], ["O", 0.8564, 0.3302, 0.9085], ["O", 0.0523, 0.3069, 0.7035], ["O", 0.4192, 0.6369, 0.9075], ["O", 0.8201, 0.7497, 0.7495], ["O", 0.6376, 0.0592, 0.9084], ["O", 0.1669, 0.915, 0.8639], ["Al", 0.0615, 0.9608, 0.8847], ["O", 0.4348, 0.2282, 0.7575], ["Al", 0.4373, 0.6327, 0.6837], ["Al", 0.3871, 0.1624, 0.7216], ["Al", 0.9754, 0.5604, 0.8443], ["O", 0.5365, 0.5775, 0.6562], ["Al", 0.2457, 0.8475, 0.8882], ["In", 0.9822, 0.2566, 0.9278], ["Al", 0.7426, 0.5914, 0.8341], ["O", 0.8576, 0.3717, 0.6998], ["Al", 0.8199, 0.4228, 0.9354], ["O", 0.8304, 0.8055, 0.6879], ["O", 0.8865, 0.6374, 0.8617], ["Al", 0.2154, 0.5932, 0.7283], ["Al", 0.3464, 0.9908, 0.9476], ["O", 0.0997, 0.8647, 0.752], ["O", 0.3258, 0.9901, 0.9108], ["O", 0.3435, 0.1457, 0.6528], ["O", 0.6653, 0.8627, 0.9607], ["O", 0.7249, 0.5146, 0.6996], ["Al", 0.841, 0.4908, 0.6739], ["O", 0.0488, 0.9107, 0.8117], ["In", 0.9597, 0.7317, 0.7812], ["Al", 0.5456, 0.962, 0.8782], ["Al", 0.2146, 0.9523, 0.8261], ["Al", 0.1552, 0.6593, 0.9454], ["O", 0.3761, 0.8275, 0.8704], ["N", 0.8154, 0.9965, 0.8026], ["O", 0.1584, 0.2997, 0.9579], ["Al", 0.2446, 0.309, 0.8858], ["O", 0.4714, 0.9876, 0.6539], ["In", 0.5102, 0.0305, 0.8129], ["Al", 0.2039, 0.1737, 0.9409], ["Al", 0.4811, 0.8483, 0.7414], ["O", 0.2964, 0.757, 0.746], ["Al", 0.3418, 0.5071, 0.9362], ["Al", 0.4482, 0.2981, 0.8313], ["Al", 0.1463, 0.4181, 0.7801], ["O", 0.6395, 0.8706, 0.8719], ["O", 0.2877, 0.8509, 0.815], ["O", 0.986, 0.5144, 0.9563], ["Al", 0.6382, 0.6752, 0.7432], ["O", 0.3242, 0.2638, 0.7075], ["Al", 0.6512, 0.8321, 0.7986], ["O", 0.0153, 0.505, 0.6546], ["Al", 0.6547, 0.1893, 0.7562], ["Al", 0.8975, 0.9156, 0.8222], ["Al", 0.6738, 0.7165, 0.9472], ["Al", 0.8363, 0.1554, 0.7879], ["Al", 0.7658, 0.2302, 0.8762], ["O", 0.9231, 0.9417, 0.8618], ["N", 0.1662, 0.8257, 0.959], ["O", 0.0707, 0.4745, 0.7505], ["N", 0.5118, 0.5496, 0.9582], ["Al", 0.8143, 0.9901, 0.882], ["O", 0.8921, 0.192, 0.6525], ["O", 0.9982, 0.9745, 0.6507], ["O", 0.2578, 0.5417, 0.8067], ["O", 0.3329, 0.1444, 0.9598], ["O", 0.054, 0.0139, 0.9588], ["N", 0.6951, 0.1985, 0.7969], ["Al", 0.6916, 0.0208, 0.9415], ["O", 0.7319, 0.3836, 0.7584], ["O", 0.9975, 0.2976, 0.8024], ["Al", 0.0085, 0.8419, 0.947], ["O", 0.9751, 0.0369, 0.7188], ["O", 0.4979, 0.9898, 0.9606], ["Al", 0.9893, 0.8236, 0.6672], ["O", 0.1543, 0.615, 0.8522], ["O", 0.7094, 0.3343, 0.6551], ["O", 0.6507, 0.6081, 0.8648], ["N", 0.2333, 0.3559, 0.757], ["O", 0.5606, 0.497, 0.7529], ["O", 0.2975, 0.5216, 0.7071], ["O", 0.8263, 0.1983, 0.7497], ["O", 0.8717, 0.1548, 0.8654], ["O", 0.3899, 0.3831, 0.8065], ["Al", 0.6915, 0.2291, 0.6869], ["O", 0.3695, 0.1187, 0.8239], ["Al", 0.3154, 0.9907, 0.6667], ["Al", 0.9559, 0.8739, 0.7257], ["O", 0.1803, 0.683, 0.9076], ["O", 0.8533, 0.6422, 0.653], ["Al", 0.188, 0.826, 0.7239], ["O", 0.5322, 0.012, 0.7546], ["N", 0.6683, 0.3282, 0.9584], ["O", 0.3885, 0.6072, 0.8546], ["O", 0.5786, 0.7772, 0.7614], ["O", 0.8892, 0.3761, 0.8508], ["O", 0.6696, 0.8857, 0.6532], ["Al", 0.6889, 0.6375, 0.681], ["Al", 0.3916, 0.3587, 0.7678], ["Al", 0.5576, 0.6857, 0.8806], ["O", 0.5786, 0.6503, 0.7072], ["O", 0.6027, 0.1151, 0.8572], ["O", 0.6999, 0.7328, 0.9099], ["Al", 0.5664, 0.93, 0.6749], ["O", 0.1546, 0.3275, 0.8517], ["O", 0.1821, 0.4232, 0.9051], ["Al", 0.9453, 0.3347, 0.7282], ["Al", 0.1751, 0.6742, 0.665], ["Al", 0.9876, 0.2914, 0.8415], ["O", 0.3319, 0.6728, 0.6547], ["O", 0.1864, 0.3735, 0.6508], ["O", 0.8362, 0.7292, 0.9623]]}, "structure_after_r2scan": {"lattice_angstrom": [[9.567, 5.524, 0.0], [-9.567, 5.524, 0.0], [0.0, 0.0, 45.761]], "sites_fractional": [["Ga", 0.0027, 0.4983, 0.6105], ["Ga", 0.1696, 0.8351, 0.6112], ["Ga", 0.0049, 0.0012, 0.6116], ["Ga", 0.1746, 0.3368, 0.6125], ["Ga", 0.3381, 0.665, 0.6132], ["Ga", 0.3357, 0.1682, 0.6143], ["Ga", 0.5064, 0.5103, 0.6165], ["Ga", 0.671, 0.841, 0.6141], ["Ga", 0.4966, 0.9977, 0.6125], ["Ga", 0.6681, 0.3291, 0.6146], ["Ga", 0.8372, 0.6635, 0.611], ["Ga", 0.8413, 0.1675, 0.6129], ["N", 0.1705, 0.6649, 0.5989], ["N", 0.3359, 0.002, 0.5976], ["N", 0.1712, 0.1691, 0.5988], ["N", 0.3428, 0.5038, 0.5989], ["N", 0.5012, 0.8332, 0.5992], ["N", 0.5062, 0.3407, 0.6018], ["N", 0.6733, 0.673, 0.6003], ["N", 0.8373, 0.0017, 0.5985], ["N", 0.6689, 0.1638, 0.6005], ["N", 0.8336, 0.4948, 0.5988], ["N", 0.001, 0.8308, 0.5977], ["N", 0.0041, 0.3346, 0.598], ["Ga", 0.1678, 0.6667, 0.5561], ["Ga", 0.3339, 0.0008, 0.5559], ["Ga", 0.1677, 0.1672, 0.5565], ["Ga", 0.3351, 0.5007, 0.5566], ["Ga", 0.5001, 0.8333, 0.5566], ["Ga", 0.5007, 0.3349, 0.5578], ["Ga", 0.6667, 0.6675, 0.5571], ["Ga", 0.8335, 1.0, 0.5563], ["Ga", 0.667, 0.1662, 0.557], ["Ga", 0.8329, 0.4988, 0.556], ["Ga", 0.0001, 0.8332, 0.5557], ["Ga", 0.0006, 0.3331, 0.5559], ["N", 0.0, 0.5, 0.5424], ["N", 0.1667, 0.8333, 0.5424], ["N", 0.0, 0.0, 0.5424], ["N", 0.1667, 0.3333, 0.5424], ["N", 0.3333, 0.6667, 0.5424], ["N", 0.3333, 0.1667, 0.5424], ["N", 0.5, 0.5, 0.5424], ["N", 0.6667, 0.8333, 0.5424], ["N", 0.5, 0.0, 0.5424], ["N", 0.6667, 0.3333, 0.5424], ["N", 0.8333, 0.6667, 0.5424], ["N", 0.8333, 0.1667, 0.5424], ["Ga", 0.0, 0.5, 0.4996], ["Ga", 0.1667, 0.8333, 0.4996], ["Ga", 0.0, 0.0, 0.4996], ["Ga", 0.1667, 0.3333, 0.4996], ["Ga", 0.3333, 0.6667, 0.4996], ["Ga", 0.3333, 0.1667, 0.4996], ["Ga", 0.5, 0.5, 0.4996], ["Ga", 0.6667, 0.8333, 0.4996], ["Ga", 0.5, 0.0, 0.4996], ["Ga", 0.6667, 0.3333, 0.4996], ["Ga", 0.8333, 0.6667, 0.4996], ["Ga", 0.8333, 0.1667, 0.4996], ["N", 0.1667, 0.6667, 0.4856], ["N", 0.3333, 1.0, 0.4856], ["N", 0.1667, 0.1667, 0.4856], ["N", 0.3333, 0.5, 0.4856], ["N", 0.5, 0.8333, 0.4856], ["N", 0.5, 0.3333, 0.4856], ["N", 0.6667, 0.6667, 0.4856], ["N", 0.8333, 1.0, 0.4856], ["N", 0.6667, 0.1667, 0.4856], ["N", 0.8333, 0.5, 0.4856], ["N", 0.0, 0.8333, 0.4856], ["N", 1.0, 0.3333, 0.4856], ["Ga", 0.1667, 0.6667, 0.4429], ["Ga", 0.3333, 1.0, 0.4429], ["Ga", 0.1667, 0.1667, 0.4429], ["Ga", 0.3333, 0.5, 0.4429], ["Ga", 0.5, 0.8333, 0.4429], ["Ga", 0.5, 0.3333, 0.4429], ["Ga", 0.6667, 0.6667, 0.4429], ["Ga", 0.8333, 1.0, 0.4429], ["Ga", 0.6667, 0.1667, 0.4429], ["Ga", 0.8333, 0.5, 0.4429], ["Ga", 0.0, 0.8333, 0.4429], ["Ga", 1.0, 0.3333, 0.4429], ["N", 0.0, 0.5, 0.4289], ["N", 0.1667, 0.8333, 0.4289], ["N", 0.0, 0.0, 0.4289], ["N", 0.1667, 0.3333, 0.4289], ["N", 0.3333, 0.6667, 0.4289], ["N", 0.3333, 0.1667, 0.4289], ["N", 0.5, 0.5, 0.4289], ["N", 0.6667, 0.8333, 0.4289], ["N", 0.5, 0.0, 0.4289], ["N", 0.6667, 0.3333, 0.4289], ["N", 0.8333, 0.6667, 0.4289], ["N", 0.8333, 0.1667, 0.4289], ["Ga", 0.0, 0.5, 0.3861], ["Ga", 0.1667, 0.8333, 0.3861], ["Ga", 0.0, 0.0, 0.3861], ["Ga", 0.1667, 0.3333, 0.3861], ["Ga", 0.3333, 0.6667, 0.3861], ["Ga", 0.3333, 0.1667, 0.3861], ["Ga", 0.5, 0.5, 0.3861], ["Ga", 0.6667, 0.8333, 0.3861], ["Ga", 0.5, 0.0, 0.3861], ["Ga", 0.6667, 0.3333, 0.3861], ["Ga", 0.8333, 0.6667, 0.3861], ["Ga", 0.8333, 0.1667, 0.3861], ["N", 0.1667, 0.6667, 0.3721], ["N", 0.3333, 1.0, 0.3721], ["N", 0.1667, 0.1667, 0.3721], ["N", 0.3333, 0.5, 0.3721], ["N", 0.5, 0.8333, 0.3721], ["N", 0.5, 0.3333, 0.3721], ["N", 0.6667, 0.6667, 0.3721], ["N", 0.8333, 1.0, 0.3721], ["N", 0.6667, 0.1667, 0.3721], ["N", 0.8333, 0.5, 0.3721], ["N", 0.0, 0.8333, 0.3721], ["N", 1.0, 0.3333, 0.3721], ["H", 0.3333, 1.0, 0.3498], ["H", 0.1667, 0.1667, 0.3498], ["H", 0.3333, 0.5, 0.3498], ["H", 0.5, 0.8333, 0.3498], ["H", 0.6667, 0.6667, 0.3498], ["H", 0.6667, 0.1667, 0.3498], ["H", 0.8333, 0.5, 0.3498], ["H", 0.0, 0.8333, 0.3498], ["H", 1.0, 0.3333, 0.3498], ["Ga", 0.9912, 0.4983, 0.9989], ["Ga", 0.1621, 0.83, 0.001], ["Ga", 0.0026, 0.0027, 0.9994], ["Ga", 0.1618, 0.33, 0.9993], ["Ga", 0.3267, 0.6601, 0.9988], ["Ga", 0.3318, 0.1652, 0.0017], ["Ga", 0.497, 0.5044, 0.9991], ["Ga", 0.6645, 0.8391, 0.0022], ["Ga", 0.4938, 0.9964, 0.0014], ["Ga", 0.6603, 0.3285, 0.9982], ["Ga", 0.8288, 0.6695, 0.0018], ["Ga", 0.8289, 0.1671, 0.0006], ["N", 0.1612, 0.6615, 0.0136], ["N", 0.327, 0.9982, 0.0155], ["N", 0.1653, 0.1677, 0.0142], ["N", 0.327, 0.4958, 0.0137], ["N", 0.4924, 0.8267, 0.0144], ["N", 0.4968, 0.3356, 0.0135], ["N", 0.663, 0.6697, 0.0148], ["N", 0.8364, 0.003, 0.014], ["N", 0.6623, 0.1638, 0.0147], ["N", 0.829, 0.5008, 0.0135], ["N", 0.9977, 0.8351, 0.0146], ["N", 0.9976, 0.3352, 0.0128], ["Ga", 0.1662, 0.6658, 0.0564], ["Ga", 0.3326, 0.9998, 0.0574], ["Ga", 0.1665, 0.1669, 0.0568], ["Ga", 0.3327, 0.4995, 0.0563], ["Ga", 0.4983, 0.832, 0.0569], ["Ga", 0.5002, 0.3341, 0.0562], ["Ga", 0.6659, 0.6667, 0.0571], ["Ga", 0.8345, 0.0007, 0.0567], ["Ga", 0.666, 0.1666, 0.0568], ["Ga", 0.8328, 0.4998, 0.0563], ["Ga", 0.0, 0.8341, 0.0569], ["Ga", 0.0002, 0.3341, 0.0562], ["N", 0.0, 0.5, 0.0707], ["N", 0.1667, 0.8333, 0.0707], ["N", 0.0, 0.0, 0.0707], ["N", 0.1667, 0.3333, 0.0707], ["N", 0.3333, 0.6667, 0.0707], ["N", 0.3333, 0.1667, 0.0707], ["N", 0.5, 0.5, 0.0707], ["N", 0.6667, 0.8333, 0.0707], ["N", 0.5, 0.0, 0.0707], ["N", 0.6667, 0.3333, 0.0707], ["N", 0.8333, 0.6667, 0.0707], ["N", 0.8333, 0.1667, 0.0707], ["Ga", 0.0, 0.5, 0.1135], ["Ga", 0.1667, 0.8333, 0.1135], ["Ga", 0.0, 0.0, 0.1135], ["Ga", 0.1667, 0.3333, 0.1135], ["Ga", 0.3333, 0.6667, 0.1135], ["Ga", 0.3333, 0.1667, 0.1135], ["Ga", 0.5, 0.5, 0.1135], ["Ga", 0.6667, 0.8333, 0.1135], ["Ga", 0.5, 0.0, 0.1135], ["Ga", 0.6667, 0.3333, 0.1135], ["Ga", 0.8333, 0.6667, 0.1135], ["Ga", 0.8333, 0.1667, 0.1135], ["N", 0.1667, 0.6667, 0.1275], ["N", 0.3333, 1.0, 0.1275], ["N", 0.1667, 0.1667, 0.1275], ["N", 0.3333, 0.5, 0.1275], ["N", 0.5, 0.8333, 0.1275], ["N", 0.5, 0.3333, 0.1275], ["N", 0.6667, 0.6667, 0.1275], ["N", 0.8333, 1.0, 0.1275], ["N", 0.6667, 0.1667, 0.1275], ["N", 0.8333, 0.5, 0.1275], ["N", 0.0, 0.8333, 0.1275], ["N", 1.0, 0.3333, 0.1275], ["Ga", 0.1667, 0.6667, 0.1703], ["Ga", 0.3333, 1.0, 0.1703], ["Ga", 0.1667, 0.1667, 0.1703], ["Ga", 0.3333, 0.5, 0.1703], ["Ga", 0.5, 0.8333, 0.1703], ["Ga", 0.5, 0.3333, 0.1703], ["Ga", 0.6667, 0.6667, 0.1703], ["Ga", 0.8333, 1.0, 0.1703], ["Ga", 0.6667, 0.1667, 0.1703], ["Ga", 0.8333, 0.5, 0.1703], ["Ga", 0.0, 0.8333, 0.1703], ["Ga", 1.0, 0.3333, 0.1703], ["N", 0.0, 0.5, 0.1843], ["N", 0.1667, 0.8333, 0.1843], ["N", 0.0, 0.0, 0.1843], ["N", 0.1667, 0.3333, 0.1843], ["N", 0.3333, 0.6667, 0.1843], ["N", 0.3333, 0.1667, 0.1843], ["N", 0.5, 0.5, 0.1843], ["N", 0.6667, 0.8333, 0.1843], ["N", 0.5, 0.0, 0.1843], ["N", 0.6667, 0.3333, 0.1843], ["N", 0.8333, 0.6667, 0.1843], ["N", 0.8333, 0.1667, 0.1843], ["Ga", 0.0, 0.5, 0.227], ["Ga", 0.1667, 0.8333, 0.227], ["Ga", 0.0, 0.0, 0.227], ["Ga", 0.1667, 0.3333, 0.227], ["Ga", 0.3333, 0.6667, 0.227], ["Ga", 0.3333, 0.1667, 0.227], ["Ga", 0.5, 0.5, 0.227], ["Ga", 0.6667, 0.8333, 0.227], ["Ga", 0.5, 0.0, 0.227], ["Ga", 0.6667, 0.3333, 0.227], ["Ga", 0.8333, 0.6667, 0.227], ["Ga", 0.8333, 0.1667, 0.227], ["N", 0.1667, 0.6667, 0.241], ["N", 0.3333, 1.0, 0.241], ["N", 0.1667, 0.1667, 0.241], ["N", 0.3333, 0.5, 0.241], ["N", 0.5, 0.8333, 0.241], ["N", 0.5, 0.3333, 0.241], ["N", 0.6667, 0.6667, 0.241], ["N", 0.8333, 1.0, 0.241], ["N", 0.6667, 0.1667, 0.241], ["N", 0.8333, 0.5, 0.241], ["N", 0.0, 0.8333, 0.241], ["N", 1.0, 0.3333, 0.241], ["H", 0.3333, 1.0, 0.2633], ["H", 0.1667, 0.1667, 0.2633], ["H", 0.3333, 0.5, 0.2633], ["H", 0.5, 0.8333, 0.2633], ["H", 0.6667, 0.6667, 0.2633], ["H", 0.6667, 0.1667, 0.2633], ["H", 0.8333, 0.5, 0.2633], ["H", 0.0, 0.8333, 0.2633], ["H", 1.0, 0.3333, 0.2633], ["O", 0.381, 0.3517, 0.8607], ["Al", 0.0315, 0.3424, 0.6667], ["O", 0.136, 0.1305, 0.901], ["In", 0.865, 0.0172, 0.681], ["O", 0.0431, 0.8171, 0.7015], ["O", 0.6899, 0.0762, 0.6926], ["Al", 0.3169, 0.45, 0.8325], ["Al", 0.2183, 0.3298, 0.7175], ["O", 0.6286, 0.4024, 0.8249], ["O", 0.2692, 0.6034, 0.9591], ["O", 0.7479, 0.5087, 0.9141], ["O", 0.317, 0.9865, 0.7063], ["N", 0.1588, 0.8237, 0.6523], ["O", 0.5733, 0.2375, 0.7142], ["O", 0.8617, 0.0448, 0.9152], ["In", 0.54, 0.3855, 0.9373], ["Al", 0.6351, 0.4118, 0.7313], ["O", 0.968, 0.8155, 0.9084], ["O", 0.7467, 0.7362, 0.8124], ["Al", 0.793, 0.6567, 0.8921], ["N", 0.8858, 0.562, 0.8084], ["Al", 0.3198, 0.7087, 0.8263], ["Al", 0.7416, 0.3832, 0.7987], ["O", 0.4739, 0.8042, 0.7021], ["Al", 0.2677, 0.6164, 0.8837], ["O", 0.143, 0.6587, 0.7022], ["O", 0.5028, 0.8259, 0.8148], ["O", 0.3437, 0.3394, 0.9205], ["O", 0.8286, 0.1622, 0.9606], ["O", 0.8429, 0.3184, 0.9078], ["O", 0.0475, 0.3011, 0.7033], ["O", 0.4153, 0.6332, 0.9068], ["O", 0.8114, 0.7385, 0.7485], ["O", 0.6058, 0.0185, 0.915], ["O", 0.1593, 0.9079, 0.8628], ["Al", 0.0599, 0.9592, 0.8843], ["O", 0.4205, 0.213, 0.7588], ["Al", 0.4334, 0.6295, 0.6836], ["Al", 0.3812, 0.1574, 0.7223], ["Al", 0.9778, 0.5672, 0.8435], ["O", 0.5334, 0.5752, 0.6557], ["Al", 0.2392, 0.847, 0.8882], ["In", 0.985, 0.2643, 0.9269], ["Al", 0.7417, 0.5907, 0.8338], ["O", 0.8538, 0.3693, 0.6998], ["Al", 0.812, 0.4164, 0.9347], ["O", 0.8257, 0.8019, 0.6873], ["O", 0.8834, 0.635, 0.8616], ["Al", 0.2105, 0.5902, 0.728], ["Al", 0.3245, 0.9822, 0.9479], ["O", 0.0919, 0.8584, 0.7515], ["O", 0.2932, 0.9864, 0.9115], ["O", 0.34, 0.1437, 0.6526], ["O", 0.6723, 0.8583, 0.9612], ["O", 0.7242, 0.5134, 0.6993], ["Al", 0.84, 0.4892, 0.6737], ["O", 0.0475, 0.9092, 0.8104], ["In", 0.9527, 0.7272, 0.7807], ["Al", 0.5444, 0.9588, 0.8813], ["Al", 0.2116, 0.95, 0.8254], ["Al", 0.1487, 0.6554, 0.9451], ["O", 0.3744, 0.8294, 0.8724], ["N", 0.811, 0.9935, 0.8017], ["O", 0.1576, 0.2996, 0.9578], ["Al", 0.242, 0.3087, 0.8854], ["O", 0.4665, 0.9844, 0.6537], ["In", 0.5085, 0.028, 0.8151], ["Al", 0.1977, 0.1708, 0.9402], ["Al", 0.4769, 0.8446, 0.7413], ["O", 0.2921, 0.7539, 0.7456], ["Al", 0.3365, 0.5043, 0.9357], ["Al", 0.4458, 0.297, 0.8316], ["Al", 0.1432, 0.4145, 0.7794], ["O", 0.6403, 0.8721, 0.8712], ["O", 0.2866, 0.8496, 0.8149], ["O", 0.9807, 0.5045, 0.9555], ["Al", 0.6294, 0.6664, 0.7431], ["O", 0.3181, 0.2575, 0.7075], ["Al", 0.648, 0.8296, 0.7979], ["O", 0.0123, 0.5019, 0.6545], ["Al", 0.6474, 0.1851, 0.7568], ["Al", 0.8967, 0.9149, 0.8207], ["Al", 0.6678, 0.7061, 0.9473], ["Al", 0.8313, 0.1526, 0.7876], ["Al", 0.7726, 0.2436, 0.8728], ["O", 0.926, 0.9445, 0.8601], ["N", 0.1489, 0.8155, 0.9592], ["O", 0.0664, 0.4709, 0.75], ["N", 0.5051, 0.5433, 0.9582], ["Al", 0.817, 0.9943, 0.8786], ["O", 0.8905, 0.1893, 0.6522], ["O", 0.9942, 0.9718, 0.6506], ["O", 0.2545, 0.5387, 0.8061], ["O", 0.3234, 0.1425, 0.9602], ["O", 0.0454, 0.0101, 0.9583], ["N", 0.6899, 0.195, 0.7977], ["Al", 0.7169, 0.0105, 0.9394], ["O", 0.7242, 0.3792, 0.759], ["O", 0.9938, 0.2959, 0.8014], ["Al", 0.9983, 0.837, 0.9464], ["O", 0.9624, 0.0284, 0.7196], ["O", 0.4562, 0.9658, 0.9634], ["Al", 0.9851, 0.8207, 0.6668], ["O", 0.1555, 0.6191, 0.8514], ["O", 0.7071, 0.3328, 0.655], ["O", 0.6494, 0.6103, 0.864], ["N", 0.2286, 0.3502, 0.7567], ["O", 0.5519, 0.4872, 0.7523], ["O", 0.2926, 0.5182, 0.7069], ["O", 0.82, 0.1967, 0.7499], ["O", 0.8695, 0.1584, 0.8629], ["O", 0.3879, 0.3807, 0.8064], ["Al", 0.6861, 0.228, 0.6872], ["O", 0.3678, 0.1165, 0.8254], ["Al", 0.3116, 0.9893, 0.6668], ["Al", 0.9474, 0.866, 0.7252], ["O", 0.1749, 0.6814, 0.9073], ["O", 0.8506, 0.6391, 0.6526], ["Al", 0.1826, 0.8227, 0.7236], ["O", 0.5305, 0.0088, 0.7538], ["N", 0.6631, 0.3242, 0.9584], ["O", 0.3872, 0.6101, 0.8538], ["O", 0.5716, 0.7701, 0.7611], ["O", 0.8955, 0.3835, 0.8497], ["O", 0.666, 0.8851, 0.653], ["Al", 0.6848, 0.6342, 0.6807], ["Al", 0.3839, 0.3486, 0.7678], ["Al", 0.5567, 0.6864, 0.8804], ["O", 0.573, 0.6435, 0.707], ["O", 0.6025, 0.1159, 0.8611], ["O", 0.6924, 0.726, 0.9101], ["Al", 0.5626, 0.9283, 0.675], ["O", 0.1547, 0.3294, 0.8513], ["O", 0.1779, 0.4219, 0.905], ["Al", 0.9405, 0.3294, 0.7281], ["Al", 0.1722, 0.6719, 0.6648], ["Al", 0.991, 0.2957, 0.8401], ["O", 0.3288, 0.6703, 0.6546], ["O", 0.1833, 0.372, 0.6508], ["O", 0.8295, 0.7198, 0.962]]}, "definitions": "The barrier for holes is the channel's valence edge less the insulator's, and that for electrons is the insulator's conduction edge less the channel's. By our own rule, the glass's valence edge passes over one filled level for every 20 anions, which in oxides usually puts it 0.2 to 0.7 eV under the highest, and with nitrogen can put it further. Its conduction edge passes over up to as many empty levels that are spread over fewer than ten atoms.", "run_times": ["r²SCAN and HSE06 on the channel's crystal (4 atoms): 11 s on 16 vCPUs (Intel Xeon).", "melt, quench and vibrations of the glass with PET-MAD, 6 runs (124 atoms): 2,678 to 4,357 s each on 4 vCPUs (AMD EPYC).", "r²SCAN relaxation of the glass in the DFT code, 6 runs (124 atoms): 111 to 224 s each on 16 vCPUs (AMD EPYC, Intel Xeon).", "levels of the glass in the DFT code, once with HSE06 and twice with dielectric-dependent PBE0, 6 runs (124 atoms): 157 to 560 s each on 16 vCPUs (AMD EPYC, Intel Xeon).", "melt and quench of the insulator on the channel with PET-MAD, 10 runs (308 atoms): 1,032 to 2,370 s each on 16 vCPUs (AMD EPYC, Intel Xeon).", "r²SCAN relaxation of the stack in the DFT code, 10 runs (398 atoms): 231 to 780 s each on 16 vCPUs (AMD EPYC, Intel Xeon)."]}